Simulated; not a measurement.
{"material": "amorphous Mg₀.₅Si₀.₅O₁.₀₉N₀.₂₇ on GaN", "family": "amorphous insulators on GaN and silicon carbide", "design": {"channel": "GaN", "host": "Mg", "guest": "Si", "share": 0.5, "nitrogen": 0.2}, "what": "one periodic stack of amorphous Mg₀.₅Si₀.₅O₁.₀₉N₀.₂₇ and GaN(0001), with two interfaces", "formula": "Ga120Mg28H18N136O69Si28", "method": "Quenched from the melt with the learned potential PET-MAD, and partly relaxed in r²SCAN with the channel's inner planes held. The barriers use this stack's line-up, HSE06 edges for the channel, and dielectric-dependent PBE0 edges for the vibrating glass. The channel is two mirrored halves, whose backs are capped with hydrogen and face each other across a gap.", "check_against_measurements": {"summary": "Barriers for holes were compared with 18 photoemission values from three groups, mostly of simple oxides on GaN. A change of insulator within one group's values was 0.63 eV off, against 1.03 eV for predicting no change, but among the metal oxides alone it was hardly better than predicting no change. Barriers for electrons failed the same check (1.6 eV off, no better than no change), and oxynitrides, the interface's own dipole and the other properties are unchecked.", "properties": {"barrier for holes": {"bar": "missed, with an error in a change of 0.63 eV, where 0.5 was allowed and predicting no change gives 1.03", "least_change_taken_as_resolved": "0.65 eV"}}, "failed": {"barrier for electrons": "an error in a change of 1.63 eV, against a bar of 0.50 and 1.60 for predicting no change"}}, "known_limit": "Against 12 measured cases on GaN and SiC, ten of this method's conduction edges were within about 0.8 eV, as often high as low. MgO's was about 3 eV too low, and that of an oxide of Al and Ti 1.5 eV too high. So a change in the barrier for electrons between insulators was no better than predicting none.", "caveats": ["By our own rule, a cell is partly crystallised if its cations' strongest Bragg peak is over half a perfect crystal's. Glassy ones have 0.15 to 0.4 of it, and some lie between.", "The hybrid's gaps of these glasses can miss those of real films by about 2 eV either way. Silica's is 9.9 eV against a measured 8.9 (Afanas'ev and Stesmans, 2000), and MgO's barriers on GaN are 2.3 eV for holes and 0.1 for electrons, against a measured 1.2 and 2.8 (Supardan and colleagues, 2019)."], "why_null": "On GaN, this method put the conduction edge about 3 eV too low for MgO, and 1.5 eV too high for an oxide of Al and Ti, so it gives no barrier for electrons for insulators like those.", "against_photoemission": "This very pair wasn't compared. In the check's MgO on GaN, the insulator's conduction edge over the channel's valence edge is 2.91 eV below one group's measured value, and the barrier for holes is 1.12 eV above one group's measured value. In the check's SiO₂ on GaN, the barrier for holes is within 0.1 eV of the median of 2 series of measurements (whose values span 1.2 eV). Nitrogen moves the valence edge, and this design may miss by another amount.", "quench_ps": 13.8, "partly_crystallised": false, "strongest_bragg_peak_of_the_cations": 0.198, "barriers_ev": {"electrons": null, "holes": 0.687}, "r2scan_gap_at_one_k_point_ev": 0.683, "largest_force_left_ev_angstrom": 0.048, "structure_from_learned_potential": {"lattice_angstrom": [[9.567, 5.524, 0.0], [-9.567, 5.524, 0.0], [0.0, 0.0, 47.351]], "sites_fractional": [["Ga", 0.003, 0.5049, 0.5912], ["Ga", 0.1749, 0.8396, 0.594], ["Ga", 0.0051, 0.0027, 0.5913], ["Ga", 0.171, 0.3413, 0.5953], ["Ga", 0.3393, 0.6744, 0.593], ["Ga", 0.3369, 0.1687, 0.5943], ["Ga", 0.4996, 0.5063, 0.5908], ["Ga", 0.6754, 0.8368, 0.5946], ["Ga", 0.506, 0.0053, 0.5926], ["Ga", 0.6702, 0.3361, 0.591], ["Ga", 0.8321, 0.6637, 0.5911], ["Ga", 0.8366, 0.1699, 0.5911], ["N", 0.1698, 0.6701, 0.5791], ["N", 0.3414, 0.0094, 0.5785], ["N", 0.1736, 0.1734, 0.5805], ["N", 0.3322, 0.505, 0.5785], ["N", 0.509, 0.8381, 0.5798], ["N", 0.5021, 0.3354, 0.5806], ["N", 0.6682, 0.6699, 0.5777], ["N", 0.8378, 0.0037, 0.5791], ["N", 0.6708, 0.1712, 0.5784], ["N", 0.8356, 0.4983, 0.5774], ["N", 0.0025, 0.8326, 0.5797], ["N", 0.0047, 0.337, 0.5798], ["Ga", 0.1675, 0.6676, 0.5379], ["Ga", 0.3342, 0.0014, 0.5377], ["Ga", 0.1684, 0.1683, 0.5383], ["Ga", 0.3324, 0.5008, 0.5377], ["Ga", 0.5015, 0.8336, 0.5383], ["Ga", 0.4997, 0.333, 0.5379], ["Ga", 0.6668, 0.6676, 0.5373], ["Ga", 0.8329, 0.9994, 0.5377], ["Ga", 0.6666, 0.1666, 0.5373], ["Ga", 0.8338, 0.4998, 0.5368], ["Ga", 0.0009, 0.8329, 0.5381], ["Ga", 0.0014, 0.334, 0.538], ["N", 0.0, 0.5, 0.5242], ["N", 0.1667, 0.8333, 0.5242], ["N", 0.0, 0.0, 0.5242], ["N", 0.1667, 0.3333, 0.5242], ["N", 0.3333, 0.6667, 0.5242], ["N", 0.3333, 0.1667, 0.5242], ["N", 0.5, 0.5, 0.5242], ["N", 0.6667, 0.8333, 0.5242], ["N", 0.5, 0.0, 0.5242], ["N", 0.6667, 0.3333, 0.5242], ["N", 0.8333, 0.6667, 0.5242], ["N", 0.8333, 0.1667, 0.5242], ["Ga", 0.0, 0.5, 0.4828], ["Ga", 0.1667, 0.8333, 0.4828], ["Ga", 0.0, 0.0, 0.4828], ["Ga", 0.1667, 0.3333, 0.4828], ["Ga", 0.3333, 0.6667, 0.4828], ["Ga", 0.3333, 0.1667, 0.4828], ["Ga", 0.5, 0.5, 0.4828], ["Ga", 0.6667, 0.8333, 0.4828], ["Ga", 0.5, 0.0, 0.4828], ["Ga", 0.6667, 0.3333, 0.4828], ["Ga", 0.8333, 0.6667, 0.4828], ["Ga", 0.8333, 0.1667, 0.4828], ["N", 0.1667, 0.6667, 0.4693], ["N", 0.3333, 1.0, 0.4693], ["N", 0.1667, 0.1667, 0.4693], ["N", 0.3333, 0.5, 0.4693], ["N", 0.5, 0.8333, 0.4693], ["N", 0.5, 0.3333, 0.4693], ["N", 0.6667, 0.6667, 0.4693], ["N", 0.8333, 1.0, 0.4693], ["N", 0.6667, 0.1667, 0.4693], ["N", 0.8333, 0.5, 0.4693], ["N", 0.0, 0.8333, 0.4693], ["N", 1.0, 0.3333, 0.4693], ["Ga", 0.1667, 0.6667, 0.428], ["Ga", 0.3333, 1.0, 0.428], ["Ga", 0.1667, 0.1667, 0.428], ["Ga", 0.3333, 0.5, 0.428], ["Ga", 0.5, 0.8333, 0.428], ["Ga", 0.5, 0.3333, 0.428], ["Ga", 0.6667, 0.6667, 0.428], ["Ga", 0.8333, 1.0, 0.428], ["Ga", 0.6667, 0.1667, 0.428], ["Ga", 0.8333, 0.5, 0.428], ["Ga", 0.0, 0.8333, 0.428], ["Ga", 1.0, 0.3333, 0.428], ["N", 0.0, 0.5, 0.4145], ["N", 0.1667, 0.8333, 0.4145], ["N", 0.0, 0.0, 0.4145], ["N", 0.1667, 0.3333, 0.4145], ["N", 0.3333, 0.6667, 0.4145], ["N", 0.3333, 0.1667, 0.4145], ["N", 0.5, 0.5, 0.4145], ["N", 0.6667, 0.8333, 0.4145], ["N", 0.5, 0.0, 0.4145], ["N", 0.6667, 0.3333, 0.4145], ["N", 0.8333, 0.6667, 0.4145], ["N", 0.8333, 0.1667, 0.4145], ["Ga", 0.0, 0.5, 0.3731], ["Ga", 0.1667, 0.8333, 0.3731], ["Ga", 0.0, 0.0, 0.3731], ["Ga", 0.1667, 0.3333, 0.3731], ["Ga", 0.3333, 0.6667, 0.3731], ["Ga", 0.3333, 0.1667, 0.3731], ["Ga", 0.5, 0.5, 0.3731], ["Ga", 0.6667, 0.8333, 0.3731], ["Ga", 0.5, 0.0, 0.3731], ["Ga", 0.6667, 0.3333, 0.3731], ["Ga", 0.8333, 0.6667, 0.3731], ["Ga", 0.8333, 0.1667, 0.3731], ["N", 0.1667, 0.6667, 0.3596], ["N", 0.3333, 1.0, 0.3596], ["N", 0.1667, 0.1667, 0.3596], ["N", 0.3333, 0.5, 0.3596], ["N", 0.5, 0.8333, 0.3596], ["N", 0.5, 0.3333, 0.3596], ["N", 0.6667, 0.6667, 0.3596], ["N", 0.8333, 1.0, 0.3596], ["N", 0.6667, 0.1667, 0.3596], ["N", 0.8333, 0.5, 0.3596], ["N", 0.0, 0.8333, 0.3596], ["N", 1.0, 0.3333, 0.3596], ["H", 0.3333, 1.0, 0.3381], ["H", 0.1667, 0.1667, 0.3381], ["H", 0.3333, 0.5, 0.3381], ["H", 0.5, 0.8333, 0.3381], ["H", 0.6667, 0.6667, 0.3381], ["H", 0.6667, 0.1667, 0.3381], ["H", 0.8333, 0.5, 0.3381], ["H", 0.0, 0.8333, 0.3381], ["H", 1.0, 0.3333, 0.3381], ["Ga", 0.9989, 0.4978, 0.0018], ["Ga", 0.1626, 0.842, 0.9957], ["Ga", 0.9946, 0.0007, 0.0028], ["Ga", 0.1681, 0.3348, 0.0019], ["Ga", 0.3349, 0.6657, 0.9969], ["Ga", 0.332, 0.1663, 0.0046], ["Ga", 0.5047, 0.4946, 0.9996], ["Ga", 0.6636, 0.8284, 0.9983], ["Ga", 0.4949, 0.993, 0.0004], ["Ga", 0.6655, 0.33, 0.0021], ["Ga", 0.8342, 0.6599, 0.9997], ["Ga", 0.8322, 0.1645, 0.0032], ["N", 0.167, 0.6716, 0.0092], ["N", 0.3275, 0.9948, 0.0137], ["N", 0.1626, 0.1687, 0.0156], ["N", 0.3359, 0.5006, 0.0121], ["N", 0.4966, 0.8259, 0.0132], ["N", 0.501, 0.3294, 0.0155], ["N", 0.6701, 0.665, 0.0128], ["N", 0.8261, 0.9949, 0.0145], ["N", 0.6637, 0.1619, 0.0141], ["N", 0.8332, 0.4961, 0.0149], ["N", 0.9968, 0.8313, 0.0129], ["N", 0.0023, 0.3342, 0.0147], ["Ga", 0.1681, 0.669, 0.0536], ["Ga", 0.3323, 0.9981, 0.0549], ["Ga", 0.1659, 0.1672, 0.0563], ["Ga", 0.3346, 0.501, 0.0544], ["Ga", 0.5, 0.832, 0.0543], ["Ga", 0.5006, 0.3336, 0.056], ["Ga", 0.6677, 0.6671, 0.0542], ["Ga", 0.8315, 0.9982, 0.0554], ["Ga", 0.6656, 0.1658, 0.0553], ["Ga", 0.8331, 0.4999, 0.0557], ["Ga", 0.0001, 0.8323, 0.0545], ["Ga", 0.0005, 0.3335, 0.0559], ["N", 0.0, 0.5, 0.0684], ["N", 0.1667, 0.8333, 0.0684], ["N", 0.0, 0.0, 0.0684], ["N", 0.1667, 0.3333, 0.0684], ["N", 0.3333, 0.6667, 0.0684], ["N", 0.3333, 0.1667, 0.0684], ["N", 0.5, 0.5, 0.0684], ["N", 0.6667, 0.8333, 0.0684], ["N", 0.5, 0.0, 0.0684], ["N", 0.6667, 0.3333, 0.0684], ["N", 0.8333, 0.6667, 0.0684], ["N", 0.8333, 0.1667, 0.0684], ["Ga", 0.0, 0.5, 0.1097], ["Ga", 0.1667, 0.8333, 0.1097], ["Ga", 0.0, 0.0, 0.1097], ["Ga", 0.1667, 0.3333, 0.1097], ["Ga", 0.3333, 0.6667, 0.1097], ["Ga", 0.3333, 0.1667, 0.1097], ["Ga", 0.5, 0.5, 0.1097], ["Ga", 0.6667, 0.8333, 0.1097], ["Ga", 0.5, 0.0, 0.1097], ["Ga", 0.6667, 0.3333, 0.1097], ["Ga", 0.8333, 0.6667, 0.1097], ["Ga", 0.8333, 0.1667, 0.1097], ["N", 0.1667, 0.6667, 0.1232], ["N", 0.3333, 1.0, 0.1232], ["N", 0.1667, 0.1667, 0.1232], ["N", 0.3333, 0.5, 0.1232], ["N", 0.5, 0.8333, 0.1232], ["N", 0.5, 0.3333, 0.1232], ["N", 0.6667, 0.6667, 0.1232], ["N", 0.8333, 1.0, 0.1232], ["N", 0.6667, 0.1667, 0.1232], ["N", 0.8333, 0.5, 0.1232], ["N", 0.0, 0.8333, 0.1232], ["N", 1.0, 0.3333, 0.1232], ["Ga", 0.1667, 0.6667, 0.1645], ["Ga", 0.3333, 1.0, 0.1645], ["Ga", 0.1667, 0.1667, 0.1645], ["Ga", 0.3333, 0.5, 0.1645], ["Ga", 0.5, 0.8333, 0.1645], ["Ga", 0.5, 0.3333, 0.1645], ["Ga", 0.6667, 0.6667, 0.1645], ["Ga", 0.8333, 1.0, 0.1645], ["Ga", 0.6667, 0.1667, 0.1645], ["Ga", 0.8333, 0.5, 0.1645], ["Ga", 0.0, 0.8333, 0.1645], ["Ga", 1.0, 0.3333, 0.1645], ["N", 0.0, 0.5, 0.1781], ["N", 0.1667, 0.8333, 0.1781], ["N", 0.0, 0.0, 0.1781], ["N", 0.1667, 0.3333, 0.1781], ["N", 0.3333, 0.6667, 0.1781], ["N", 0.3333, 0.1667, 0.1781], ["N", 0.5, 0.5, 0.1781], ["N", 0.6667, 0.8333, 0.1781], ["N", 0.5, 0.0, 0.1781], ["N", 0.6667, 0.3333, 0.1781], ["N", 0.8333, 0.6667, 0.1781], ["N", 0.8333, 0.1667, 0.1781], ["Ga", 0.0, 0.5, 0.2194], ["Ga", 0.1667, 0.8333, 0.2194], ["Ga", 0.0, 0.0, 0.2194], ["Ga", 0.1667, 0.3333, 0.2194], ["Ga", 0.3333, 0.6667, 0.2194], ["Ga", 0.3333, 0.1667, 0.2194], ["Ga", 0.5, 0.5, 0.2194], ["Ga", 0.6667, 0.8333, 0.2194], ["Ga", 0.5, 0.0, 0.2194], ["Ga", 0.6667, 0.3333, 0.2194], ["Ga", 0.8333, 0.6667, 0.2194], ["Ga", 0.8333, 0.1667, 0.2194], ["N", 0.1667, 0.6667, 0.2329], ["N", 0.3333, 1.0, 0.2329], ["N", 0.1667, 0.1667, 0.2329], ["N", 0.3333, 0.5, 0.2329], ["N", 0.5, 0.8333, 0.2329], ["N", 0.5, 0.3333, 0.2329], ["N", 0.6667, 0.6667, 0.2329], ["N", 0.8333, 1.0, 0.2329], ["N", 0.6667, 0.1667, 0.2329], ["N", 0.8333, 0.5, 0.2329], ["N", 0.0, 0.8333, 0.2329], ["N", 1.0, 0.3333, 0.2329], ["H", 0.3333, 1.0, 0.2545], ["H", 0.1667, 0.1667, 0.2545], ["H", 0.3333, 0.5, 0.2545], ["H", 0.5, 0.8333, 0.2545], ["H", 0.6667, 0.6667, 0.2545], ["H", 0.6667, 0.1667, 0.2545], ["H", 0.8333, 0.5, 0.2545], ["H", 0.0, 0.8333, 0.2545], ["H", 1.0, 0.3333, 0.2545], ["O", 0.3357, 0.0859, 0.8752], ["Mg", 0.8659, 0.9017, 0.7656], ["O", 0.972, 0.397, 0.8634], ["Si", 0.6525, 0.6345, 0.6411], ["O", 0.9175, 0.6031, 0.8545], ["O", 0.8162, 0.1389, 0.8201], ["Mg", 0.04, 0.0675, 0.7022], ["Mg", 0.1289, 0.9411, 0.6561], ["O", 0.4383, 0.3607, 0.8279], ["O", 0.5298, 0.4713, 0.9634], ["O", 0.7798, 0.6778, 0.7686], ["O", 0.6999, 0.1488, 0.6792], ["O", 0.3493, 0.8306, 0.7327], ["O", 0.6997, 0.3165, 0.6356], ["O", 0.9612, 0.2707, 0.9156], ["Si", 0.8317, 0.4714, 0.9481], ["Mg", 0.486, 0.5767, 0.7017], ["O", 0.1823, 0.1192, 0.921], ["Mg", 0.3948, 0.3149, 0.9366], ["Mg", 0.6259, 0.0972, 0.8343], ["N", 0.5549, 0.5191, 0.7352], ["Mg", 0.8227, 0.3053, 0.8913], ["Si", 0.8251, 0.6693, 0.6848], ["O", 0.76, 0.8373, 0.8037], ["Mg", 0.8236, 0.006, 0.9397], ["N", 0.2188, 0.07, 0.6906], ["O", 0.8841, 0.9176, 0.9123], ["O", 0.9668, 0.4496, 0.9612], ["N", 0.6142, 0.1686, 0.8783], ["O", 0.6989, 0.335, 0.963], ["N", 0.0819, 0.2632, 0.7214], ["O", 0.5983, 0.7467, 0.9039], ["N", 0.2995, 0.5794, 0.7068], ["O", 0.8605, 0.0073, 0.7302], ["O", 0.6598, 0.3054, 0.8234], ["Mg", 0.2463, 0.6635, 0.7557], ["O", 0.0801, 0.4998, 0.7397], ["Mg", 0.6971, 0.2897, 0.707], ["Si", 0.386, 0.7619, 0.7045], ["Si", 0.6736, 0.1486, 0.6455], ["N", 0.4871, 0.5213, 0.6309], ["Mg", 0.3369, 0.9826, 0.7063], ["Si", 0.1568, 0.0502, 0.9511], ["Mg", 0.1031, 0.3534, 0.8838], ["O", 0.4871, 0.2185, 0.9214], ["Si", 0.691, 0.6737, 0.7975], ["O", 0.3519, 0.2292, 0.6401], ["O", 0.5034, 0.3668, 0.8793], ["Si", 0.3631, 0.2132, 0.6793], ["Mg", 0.4947, 0.7446, 0.8701], ["O", 0.8715, 0.1787, 0.9647], ["Si", 0.1318, 0.4393, 0.7124], ["N", 0.5228, 0.0126, 0.6329], ["O", 0.6756, 0.0441, 0.9205], ["O", 0.8103, 0.2271, 0.733], ["Si", 0.3598, 0.8662, 0.6444], ["O", 0.7592, 0.6559, 0.916], ["Si", 0.9501, 0.2545, 0.8032], ["Mg", 0.0734, 0.5956, 0.8746], ["Mg", 0.1401, 0.0547, 0.8833], ["O", 0.2897, 0.6769, 0.7971], ["Mg", 0.3312, 0.9144, 0.8672], ["O", 0.9327, 0.3897, 0.7961], ["O", 0.4392, 0.8787, 0.8966], ["N", 0.9295, 0.8246, 0.671], ["Mg", 0.5091, 0.8521, 0.9376], ["N", 0.6514, 0.9462, 0.8617], ["Si", 0.1184, 0.9474, 0.8051], ["Si", 0.3439, 0.3803, 0.6449], ["Si", 0.135, 0.1912, 0.8379], ["O", 0.8872, 0.0409, 0.6726], ["Mg", 0.5853, 0.6201, 0.9365], ["Mg", 0.1513, 0.2085, 0.7759], ["Si", 0.4003, 0.3991, 0.8592], ["O", 0.1529, 0.3829, 0.9577], ["O", 0.4861, 0.9827, 0.9628], ["N", 0.7179, 0.811, 0.6335], ["Mg", 0.8659, 0.4329, 0.8324], ["O", 0.977, 0.5074, 0.6316], ["O", 0.3365, 0.7089, 0.632], ["Si", 0.2885, 0.7997, 0.8167], ["O", 0.2178, 0.7308, 0.8478], ["Mg", 0.9885, 0.2456, 0.6573], ["Si", 0.9238, 0.1768, 0.7374], ["Si", 0.5835, 0.3884, 0.8134], ["Si", 0.8267, 0.4861, 0.643], ["Mg", 0.3145, 0.5056, 0.8092], ["O", 0.2021, 0.1045, 0.8196], ["N", 0.2237, 0.8767, 0.6313], ["O", 0.6616, 0.8271, 0.9595], ["O", 0.0113, 0.0082, 0.6304], ["Si", 0.7234, 0.5674, 0.7404], ["N", 0.2301, 0.2846, 0.8663], ["Si", 0.6041, 0.01, 0.8882], ["O", 0.2976, 0.1694, 0.9672], ["O", 0.0096, 0.0312, 0.9643], ["O", 0.8018, 0.7731, 0.8643], ["N", 0.1134, 0.2946, 0.8141], ["Si", 0.7575, 0.7786, 0.8976], ["O", 0.8329, 0.5226, 0.6771], ["O", 0.8444, 0.4562, 0.9156], ["Mg", 0.9564, 0.7788, 0.9274], ["O", 0.7575, 0.4415, 0.7392], ["O", 0.8756, 0.6245, 0.962], ["Si", 0.4723, 0.4616, 0.7657], ["N", 0.3482, 0.8469, 0.6795], ["O", 0.3082, 0.3947, 0.7705], ["O", 0.0624, 0.987, 0.7764], ["N", 0.1876, 0.3652, 0.6358], ["O", 0.8202, 0.1701, 0.6306], ["O", 0.4176, 0.5543, 0.8529], ["O", 0.9485, 0.1745, 0.7721], ["O", 0.429, 0.9376, 0.8276], ["O", 0.3761, 0.4765, 0.9233], ["Si", 0.8742, 0.9151, 0.6508], ["O", 0.5512, 0.7998, 0.7033], ["Si", 0.2694, 0.523, 0.9343], ["Mg", 0.8944, 0.4066, 0.7562], ["O", 0.1355, 0.8911, 0.9567], ["O", 0.0525, 0.8292, 0.8846], ["Mg", 0.7138, 0.9835, 0.6967], ["O", 0.4945, 0.2114, 0.6941], ["N", 0.7717, 0.5893, 0.628], ["O", 0.6586, 0.6196, 0.6761], ["O", 0.8335, 0.6856, 0.7185], ["O", 0.048, 0.4154, 0.6821], ["O", 0.1827, 0.5371, 0.9083], ["Mg", 0.8092, 0.9638, 0.8391], ["Mg", 0.5903, 0.1504, 0.9413], ["O", 0.2042, 0.8654, 0.7984], ["O", 0.6981, 0.559, 0.8179], ["O", 0.5243, 0.5996, 0.7887], ["Mg", 0.1749, 0.5478, 0.6531], ["O", 0.0009, 0.8429, 0.8277], ["O", 0.0016, 0.066, 0.854], ["Si", 0.4856, 0.2095, 0.8872], ["Si", 0.943, 0.7581, 0.8576], ["Si", 0.9857, 0.317, 0.9478], ["O", 0.5377, 0.3693, 0.7801], ["O", 0.3446, 0.6588, 0.9561], ["O", 0.372, 0.3712, 0.6797]]}, "structure_after_r2scan": {"lattice_angstrom": [[9.567, 5.524, 0.0], [-9.567, 5.524, 0.0], [0.0, 0.0, 47.351]], "sites_fractional": [["Ga", 0.0009, 0.5038, 0.5915], ["Ga", 0.1732, 0.8379, 0.5939], ["Ga", 0.0033, 0.0007, 0.5915], ["Ga", 0.1687, 0.3394, 0.5955], ["Ga", 0.3373, 0.6729, 0.5929], ["Ga", 0.3351, 0.1661, 0.595], ["Ga", 0.4973, 0.5043, 0.5907], ["Ga", 0.6735, 0.8346, 0.5945], ["Ga", 0.5048, 0.0042, 0.5921], ["Ga", 0.6688, 0.3349, 0.5911], ["Ga", 0.8294, 0.6611, 0.5911], ["Ga", 0.8353, 0.1687, 0.5911], ["N", 0.1682, 0.6685, 0.5789], ["N", 0.3402, 0.0082, 0.5783], ["N", 0.1719, 0.1713, 0.5806], ["N", 0.3302, 0.5034, 0.5785], ["N", 0.5073, 0.8365, 0.5795], ["N", 0.5002, 0.3336, 0.5805], ["N", 0.6662, 0.6679, 0.5775], ["N", 0.8362, 0.0022, 0.5791], ["N", 0.6701, 0.1707, 0.5781], ["N", 0.8339, 0.4969, 0.5772], ["N", 0.0003, 0.8307, 0.5796], ["N", 0.003, 0.336, 0.5798], ["Ga", 0.1672, 0.6674, 0.538], ["Ga", 0.3343, 0.0016, 0.5378], ["Ga", 0.1684, 0.1682, 0.5387], ["Ga", 0.3319, 0.5006, 0.5378], ["Ga", 0.5013, 0.8333, 0.5383], ["Ga", 0.4993, 0.3325, 0.5382], ["Ga", 0.6666, 0.6675, 0.5373], ["Ga", 0.8329, 0.9993, 0.5379], ["Ga", 0.6666, 0.1667, 0.5373], ["Ga", 0.8336, 0.4996, 0.5368], ["Ga", 0.0005, 0.8326, 0.5382], ["Ga", 0.0014, 0.3341, 0.5382], ["N", 0.0, 0.5, 0.5242], ["N", 0.1667, 0.8333, 0.5242], ["N", 0.0, 0.0, 0.5242], ["N", 0.1667, 0.3333, 0.5242], ["N", 0.3333, 0.6667, 0.5242], ["N", 0.3333, 0.1667, 0.5242], ["N", 0.5, 0.5, 0.5242], ["N", 0.6667, 0.8333, 0.5242], ["N", 0.5, 0.0, 0.5242], ["N", 0.6667, 0.3333, 0.5242], ["N", 0.8333, 0.6667, 0.5242], ["N", 0.8333, 0.1667, 0.5242], ["Ga", 0.0, 0.5, 0.4828], ["Ga", 0.1667, 0.8333, 0.4828], ["Ga", 0.0, 0.0, 0.4828], ["Ga", 0.1667, 0.3333, 0.4828], ["Ga", 0.3333, 0.6667, 0.4828], ["Ga", 0.3333, 0.1667, 0.4828], ["Ga", 0.5, 0.5, 0.4828], ["Ga", 0.6667, 0.8333, 0.4828], ["Ga", 0.5, 0.0, 0.4828], ["Ga", 0.6667, 0.3333, 0.4828], ["Ga", 0.8333, 0.6667, 0.4828], ["Ga", 0.8333, 0.1667, 0.4828], ["N", 0.1667, 0.6667, 0.4693], ["N", 0.3333, 1.0, 0.4693], ["N", 0.1667, 0.1667, 0.4693], ["N", 0.3333, 0.5, 0.4693], ["N", 0.5, 0.8333, 0.4693], ["N", 0.5, 0.3333, 0.4693], ["N", 0.6667, 0.6667, 0.4693], ["N", 0.8333, 1.0, 0.4693], ["N", 0.6667, 0.1667, 0.4693], ["N", 0.8333, 0.5, 0.4693], ["N", 0.0, 0.8333, 0.4693], ["N", 1.0, 0.3333, 0.4693], ["Ga", 0.1667, 0.6667, 0.428], ["Ga", 0.3333, 1.0, 0.428], ["Ga", 0.1667, 0.1667, 0.428], ["Ga", 0.3333, 0.5, 0.428], ["Ga", 0.5, 0.8333, 0.428], ["Ga", 0.5, 0.3333, 0.428], ["Ga", 0.6667, 0.6667, 0.428], ["Ga", 0.8333, 1.0, 0.428], ["Ga", 0.6667, 0.1667, 0.428], ["Ga", 0.8333, 0.5, 0.428], ["Ga", 0.0, 0.8333, 0.428], ["Ga", 1.0, 0.3333, 0.428], ["N", 0.0, 0.5, 0.4145], ["N", 0.1667, 0.8333, 0.4145], ["N", 0.0, 0.0, 0.4145], ["N", 0.1667, 0.3333, 0.4145], ["N", 0.3333, 0.6667, 0.4145], ["N", 0.3333, 0.1667, 0.4145], ["N", 0.5, 0.5, 0.4145], ["N", 0.6667, 0.8333, 0.4145], ["N", 0.5, 0.0, 0.4145], ["N", 0.6667, 0.3333, 0.4145], ["N", 0.8333, 0.6667, 0.4145], ["N", 0.8333, 0.1667, 0.4145], ["Ga", 0.0, 0.5, 0.3731], ["Ga", 0.1667, 0.8333, 0.3731], ["Ga", 0.0, 0.0, 0.3731], ["Ga", 0.1667, 0.3333, 0.3731], ["Ga", 0.3333, 0.6667, 0.3731], ["Ga", 0.3333, 0.1667, 0.3731], ["Ga", 0.5, 0.5, 0.3731], ["Ga", 0.6667, 0.8333, 0.3731], ["Ga", 0.5, 0.0, 0.3731], ["Ga", 0.6667, 0.3333, 0.3731], ["Ga", 0.8333, 0.6667, 0.3731], ["Ga", 0.8333, 0.1667, 0.3731], ["N", 0.1667, 0.6667, 0.3596], ["N", 0.3333, 1.0, 0.3596], ["N", 0.1667, 0.1667, 0.3596], ["N", 0.3333, 0.5, 0.3596], ["N", 0.5, 0.8333, 0.3596], ["N", 0.5, 0.3333, 0.3596], ["N", 0.6667, 0.6667, 0.3596], ["N", 0.8333, 1.0, 0.3596], ["N", 0.6667, 0.1667, 0.3596], ["N", 0.8333, 0.5, 0.3596], ["N", 0.0, 0.8333, 0.3596], ["N", 1.0, 0.3333, 0.3596], ["H", 0.3333, 1.0, 0.3381], ["H", 0.1667, 0.1667, 0.3381], ["H", 0.3333, 0.5, 0.3381], ["H", 0.5, 0.8333, 0.3381], ["H", 0.6667, 0.6667, 0.3381], ["H", 0.6667, 0.1667, 0.3381], ["H", 0.8333, 0.5, 0.3381], ["H", 0.0, 0.8333, 0.3381], ["H", 1.0, 0.3333, 0.3381], ["Ga", 0.9984, 0.4987, 0.0016], ["Ga", 0.1627, 0.843, 0.9955], ["Ga", 0.994, 0.0012, 0.0025], ["Ga", 0.1678, 0.3358, 0.0013], ["Ga", 0.3351, 0.6669, 0.9968], ["Ga", 0.3312, 0.1675, 0.0043], ["Ga", 0.5048, 0.4954, 0.9991], ["Ga", 0.6631, 0.8294, 0.998], ["Ga", 0.4949, 0.9941, 0.0], ["Ga", 0.665, 0.3306, 0.0015], ["Ga", 0.8342, 0.6612, 0.9995], ["Ga", 0.8323, 0.1657, 0.003], ["N", 0.1668, 0.6721, 0.0094], ["N", 0.3278, 0.9964, 0.0136], ["N", 0.1617, 0.1695, 0.0156], ["N", 0.3357, 0.5013, 0.012], ["N", 0.4964, 0.8271, 0.0132], ["N", 0.5009, 0.3301, 0.0152], ["N", 0.67, 0.666, 0.0127], ["N", 0.8262, 0.9963, 0.0144], ["N", 0.664, 0.1633, 0.014], ["N", 0.8329, 0.4968, 0.0147], ["N", 0.9969, 0.8322, 0.0129], ["N", 0.0025, 0.3356, 0.0146], ["Ga", 0.1681, 0.6691, 0.0534], ["Ga", 0.3323, 0.9983, 0.0547], ["Ga", 0.1657, 0.1674, 0.056], ["Ga", 0.3344, 0.5009, 0.0541], ["Ga", 0.4999, 0.8322, 0.0542], ["Ga", 0.5007, 0.3337, 0.0557], ["Ga", 0.6676, 0.6672, 0.054], ["Ga", 0.8315, 0.9983, 0.0552], ["Ga", 0.6655, 0.1659, 0.0551], ["Ga", 0.8329, 0.4999, 0.0554], ["Ga", 0.9999, 0.8324, 0.0543], ["Ga", 0.0007, 0.3337, 0.0556], ["N", 0.0, 0.5, 0.0684], ["N", 0.1667, 0.8333, 0.0684], ["N", 0.0, 0.0, 0.0684], ["N", 0.1667, 0.3333, 0.0684], ["N", 0.3333, 0.6667, 0.0684], ["N", 0.3333, 0.1667, 0.0684], ["N", 0.5, 0.5, 0.0684], ["N", 0.6667, 0.8333, 0.0684], ["N", 0.5, 0.0, 0.0684], ["N", 0.6667, 0.3333, 0.0684], ["N", 0.8333, 0.6667, 0.0684], ["N", 0.8333, 0.1667, 0.0684], ["Ga", 0.0, 0.5, 0.1097], ["Ga", 0.1667, 0.8333, 0.1097], ["Ga", 0.0, 0.0, 0.1097], ["Ga", 0.1667, 0.3333, 0.1097], ["Ga", 0.3333, 0.6667, 0.1097], ["Ga", 0.3333, 0.1667, 0.1097], ["Ga", 0.5, 0.5, 0.1097], ["Ga", 0.6667, 0.8333, 0.1097], ["Ga", 0.5, 0.0, 0.1097], ["Ga", 0.6667, 0.3333, 0.1097], ["Ga", 0.8333, 0.6667, 0.1097], ["Ga", 0.8333, 0.1667, 0.1097], ["N", 0.1667, 0.6667, 0.1232], ["N", 0.3333, 1.0, 0.1232], ["N", 0.1667, 0.1667, 0.1232], ["N", 0.3333, 0.5, 0.1232], ["N", 0.5, 0.8333, 0.1232], ["N", 0.5, 0.3333, 0.1232], ["N", 0.6667, 0.6667, 0.1232], ["N", 0.8333, 1.0, 0.1232], ["N", 0.6667, 0.1667, 0.1232], ["N", 0.8333, 0.5, 0.1232], ["N", 0.0, 0.8333, 0.1232], ["N", 1.0, 0.3333, 0.1232], ["Ga", 0.1667, 0.6667, 0.1645], ["Ga", 0.3333, 1.0, 0.1645], ["Ga", 0.1667, 0.1667, 0.1645], ["Ga", 0.3333, 0.5, 0.1645], ["Ga", 0.5, 0.8333, 0.1645], ["Ga", 0.5, 0.3333, 0.1645], ["Ga", 0.6667, 0.6667, 0.1645], ["Ga", 0.8333, 1.0, 0.1645], ["Ga", 0.6667, 0.1667, 0.1645], ["Ga", 0.8333, 0.5, 0.1645], ["Ga", 0.0, 0.8333, 0.1645], ["Ga", 1.0, 0.3333, 0.1645], ["N", 0.0, 0.5, 0.1781], ["N", 0.1667, 0.8333, 0.1781], ["N", 0.0, 0.0, 0.1781], ["N", 0.1667, 0.3333, 0.1781], ["N", 0.3333, 0.6667, 0.1781], ["N", 0.3333, 0.1667, 0.1781], ["N", 0.5, 0.5, 0.1781], ["N", 0.6667, 0.8333, 0.1781], ["N", 0.5, 0.0, 0.1781], ["N", 0.6667, 0.3333, 0.1781], ["N", 0.8333, 0.6667, 0.1781], ["N", 0.8333, 0.1667, 0.1781], ["Ga", 0.0, 0.5, 0.2194], ["Ga", 0.1667, 0.8333, 0.2194], ["Ga", 0.0, 0.0, 0.2194], ["Ga", 0.1667, 0.3333, 0.2194], ["Ga", 0.3333, 0.6667, 0.2194], ["Ga", 0.3333, 0.1667, 0.2194], ["Ga", 0.5, 0.5, 0.2194], ["Ga", 0.6667, 0.8333, 0.2194], ["Ga", 0.5, 0.0, 0.2194], ["Ga", 0.6667, 0.3333, 0.2194], ["Ga", 0.8333, 0.6667, 0.2194], ["Ga", 0.8333, 0.1667, 0.2194], ["N", 0.1667, 0.6667, 0.2329], ["N", 0.3333, 1.0, 0.2329], ["N", 0.1667, 0.1667, 0.2329], ["N", 0.3333, 0.5, 0.2329], ["N", 0.5, 0.8333, 0.2329], ["N", 0.5, 0.3333, 0.2329], ["N", 0.6667, 0.6667, 0.2329], ["N", 0.8333, 1.0, 0.2329], ["N", 0.6667, 0.1667, 0.2329], ["N", 0.8333, 0.5, 0.2329], ["N", 0.0, 0.8333, 0.2329], ["N", 1.0, 0.3333, 0.2329], ["H", 0.3333, 1.0, 0.2545], ["H", 0.1667, 0.1667, 0.2545], ["H", 0.3333, 0.5, 0.2545], ["H", 0.5, 0.8333, 0.2545], ["H", 0.6667, 0.6667, 0.2545], ["H", 0.6667, 0.1667, 0.2545], ["H", 0.8333, 0.5, 0.2545], ["H", 0.0, 0.8333, 0.2545], ["H", 1.0, 0.3333, 0.2545], ["O", 0.33, 0.0842, 0.8752], ["Mg", 0.855, 0.8912, 0.7644], ["O", 0.9673, 0.3986, 0.8633], ["Si", 0.6482, 0.6309, 0.641], ["O", 0.9084, 0.6008, 0.8541], ["O", 0.8103, 0.1372, 0.8179], ["Mg", 0.039, 0.0685, 0.7017], ["Mg", 0.1231, 0.9331, 0.6561], ["O", 0.4305, 0.3546, 0.8286], ["O", 0.5299, 0.4712, 0.963], ["O", 0.7681, 0.6691, 0.7686], ["O", 0.6991, 0.1455, 0.6788], ["O", 0.337, 0.8184, 0.7319], ["O", 0.6973, 0.3127, 0.6353], ["O", 0.9589, 0.2735, 0.9155], ["Si", 0.83, 0.4734, 0.9479], ["Mg", 0.4786, 0.5716, 0.7012], ["O", 0.1794, 0.1172, 0.9209], ["Mg", 0.3924, 0.3146, 0.936], ["Mg", 0.6206, 0.0961, 0.8335], ["N", 0.5437, 0.5113, 0.7351], ["Mg", 0.8186, 0.307, 0.8909], ["Si", 0.818, 0.6636, 0.685], ["O", 0.7502, 0.8325, 0.8029], ["Mg", 0.8224, 0.0086, 0.9392], ["N", 0.2149, 0.0657, 0.6897], ["O", 0.8805, 0.9194, 0.9117], ["O", 0.9649, 0.4514, 0.9611], ["N", 0.6098, 0.1689, 0.8784], ["O", 0.6981, 0.3352, 0.9626], ["N", 0.0716, 0.2622, 0.7174], ["O", 0.5932, 0.748, 0.9043], ["N", 0.2891, 0.5736, 0.7007], ["O", 0.8578, 0.007, 0.7304], ["O", 0.6538, 0.303, 0.8234], ["Mg", 0.2318, 0.6656, 0.7573], ["O", 0.0791, 0.5009, 0.7385], ["Mg", 0.6936, 0.2851, 0.7067], ["Si", 0.3798, 0.7567, 0.7035], ["Si", 0.6722, 0.1464, 0.6453], ["N", 0.4829, 0.518, 0.6306], ["Mg", 0.3339, 0.9794, 0.7056], ["Si", 0.1555, 0.0501, 0.951], ["Mg", 0.1004, 0.3572, 0.8833], ["O", 0.481, 0.214, 0.9217], ["Si", 0.6801, 0.6682, 0.7974], ["O", 0.3501, 0.2263, 0.6392], ["O", 0.4955, 0.3643, 0.8803], ["Si", 0.3598, 0.2081, 0.6786], ["Mg", 0.4919, 0.7431, 0.8696], ["O", 0.8709, 0.1804, 0.9646], ["Si", 0.1223, 0.438, 0.7103], ["N", 0.5224, 0.0118, 0.6321], ["O", 0.6759, 0.0448, 0.9199], ["O", 0.807, 0.2256, 0.733], ["Si", 0.3599, 0.8663, 0.6439], ["O", 0.7553, 0.6578, 0.916], ["Si", 0.9472, 0.2574, 0.8024], ["Mg", 0.0643, 0.5969, 0.8747], ["Mg", 0.1332, 0.0536, 0.8832], ["O", 0.282, 0.6756, 0.7978], ["Mg", 0.3288, 0.9141, 0.8677], ["O", 0.9288, 0.3925, 0.7956], ["O", 0.4377, 0.8811, 0.8969], ["N", 0.9239, 0.8171, 0.6708], ["Mg", 0.5088, 0.8529, 0.9366], ["N", 0.6453, 0.9461, 0.8607], ["Si", 0.1075, 0.9423, 0.8053], ["Si", 0.3406, 0.3765, 0.6447], ["Si", 0.1259, 0.191, 0.8384], ["O", 0.8816, 0.0344, 0.6724], ["Mg", 0.5811, 0.6195, 0.9361], ["Mg", 0.1481, 0.1992, 0.7797], ["Si", 0.3929, 0.3954, 0.8597], ["O", 0.1505, 0.384, 0.9579], ["O", 0.4878, 0.9835, 0.9625], ["N", 0.7143, 0.8069, 0.6331], ["Mg", 0.8595, 0.4319, 0.8319], ["O", 0.9715, 0.5069, 0.6309], ["O", 0.336, 0.7089, 0.6316], ["Si", 0.2811, 0.7983, 0.8173], ["O", 0.212, 0.731, 0.8485], ["Mg", 0.9817, 0.245, 0.6588], ["Si", 0.9233, 0.1781, 0.7366], ["Si", 0.5754, 0.3846, 0.8138], ["Si", 0.8228, 0.4832, 0.6429], ["Mg", 0.307, 0.5028, 0.8093], ["O", 0.19, 0.1044, 0.818], ["N", 0.2244, 0.8785, 0.6308], ["O", 0.6605, 0.8285, 0.9595], ["O", 0.007, 0.0006, 0.6304], ["Si", 0.7122, 0.5597, 0.7403], ["N", 0.2229, 0.2806, 0.8668], ["Si", 0.6016, 0.0107, 0.8877], ["O", 0.2946, 0.1719, 0.9671], ["O", 0.0069, 0.0289, 0.9641], ["O", 0.7927, 0.77, 0.8643], ["N", 0.1072, 0.2973, 0.8152], ["Si", 0.7523, 0.7803, 0.8976], ["O", 0.8245, 0.5169, 0.677], ["O", 0.8443, 0.4604, 0.9153], ["Mg", 0.9537, 0.7795, 0.9267], ["O", 0.749, 0.4356, 0.7389], ["O", 0.8734, 0.6262, 0.9618], ["Si", 0.4617, 0.4539, 0.7657], ["N", 0.3509, 0.8491, 0.6788], ["O", 0.2974, 0.3848, 0.7705], ["O", 0.0494, 0.9757, 0.7763], ["N", 0.1839, 0.3611, 0.636], ["O", 0.8186, 0.1679, 0.6304], ["O", 0.4107, 0.5508, 0.8533], ["O", 0.9591, 0.1881, 0.771], ["O", 0.4214, 0.9378, 0.8274], ["O", 0.3723, 0.4769, 0.9236], ["Si", 0.8699, 0.9097, 0.6509], ["O", 0.5446, 0.7932, 0.7041], ["Si", 0.2664, 0.524, 0.9346], ["Mg", 0.8905, 0.4054, 0.7554], ["O", 0.1364, 0.892, 0.9568], ["O", 0.0435, 0.8248, 0.8848], ["Mg", 0.7089, 0.9777, 0.697], ["O", 0.4922, 0.2065, 0.6928], ["N", 0.7647, 0.5833, 0.6276], ["O", 0.6525, 0.6158, 0.676], ["O", 0.8232, 0.6794, 0.7187], ["O", 0.0328, 0.4181, 0.681], ["O", 0.1781, 0.5385, 0.9092], ["Mg", 0.802, 0.9632, 0.8376], ["Mg", 0.5896, 0.1494, 0.9404], ["O", 0.1939, 0.8603, 0.7988], ["O", 0.6881, 0.5554, 0.8182], ["O", 0.5131, 0.5928, 0.7886], ["Mg", 0.1902, 0.5504, 0.6562], ["O", 0.9924, 0.8415, 0.8282], ["O", 0.9927, 0.0631, 0.8537], ["Si", 0.4798, 0.2071, 0.8874], ["Si", 0.9333, 0.7551, 0.8578], ["Si", 0.9838, 0.3191, 0.9476], ["O", 0.5284, 0.3637, 0.7805], ["O", 0.3434, 0.6595, 0.9564], ["O", 0.3696, 0.3658, 0.6792]]}, "definitions": "The barrier for holes is the channel's valence edge less the insulator's, and that for electrons is the insulator's conduction edge less the channel's. By our own rule, the glass's valence edge passes over one filled level for every 20 anions, which in oxides usually puts it 0.2 to 0.7 eV under the highest, and with nitrogen can put it further. Its conduction edge passes over up to as many empty levels that are spread over fewer than ten atoms.", "run_times": ["r²SCAN and HSE06 on the channel's crystal (4 atoms): 11 s on 16 vCPUs (Intel Xeon).", "melt, quench and vibrations of the glass with PET-MAD, 6 runs (123 atoms): 3,328 to 4,312 s each on 4 vCPUs (AMD EPYC).", "r²SCAN relaxation of the glass in the DFT code, 6 runs (123 atoms): 94 to 360 s each on 16 vCPUs (AMD EPYC, Intel Xeon).", "levels of the glass in the DFT code, once with HSE06 and twice with dielectric-dependent PBE0, 6 runs (123 atoms): 238 to 524 s each on 16 vCPUs (AMD EPYC, Intel Xeon).", "melt and quench of the insulator on the channel with PET-MAD, 10 runs (309 atoms): 754 to 1,871 s each on 16 vCPUs (AMD EPYC, Intel Xeon).", "r²SCAN relaxation of the stack in the DFT code, 10 runs (399 atoms): 412 to 1,159 s each on 16 vCPUs (AMD EPYC, Intel Xeon)."]}